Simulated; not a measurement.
{"formula": "Ba3La2MoO9", "space_group": "P-3m1", "property": "spin–orbit splittings at the band edges", "method": {"name": "r²SCAN with spin–orbit coupling", "program": "dft", "known_error": "In our tests on 11 semiconductors with no atom heavier than tellurium, r²SCAN's split-off energies were typically 5% under the measured ones (in Carrier and Wei, arXiv:cond-mat/0403409), while its gaps are usually too narrow, and its spin splittings have had only one test against measurement (Sakano et al., arXiv:1205.3005)."}, "notes": ["The bands, and so the gap, were made self-consistent with spin–orbit coupling, with no atom moved.", "The crystal has an inversion, which with time reversal keeps every level twofold, so no band's spins are split.", "Coordinates of k are in the reciprocal axes of the conventional cell.", "The remaining notes are on the crystal's structure and ground state.", "The gap in r²SCAN is typically 20 to 30% too narrow, by our tests."], "structure": {"cell": {"a": 6.303, "c": 7.527}, "sites": [["Ba", "1a", 0, 0, 0], ["Ba", "2d", "1/3", "2/3", 0.2968], ["La", "2d", "1/3", "2/3", 0.8124], ["Mo", "1b", 0, 0, 0.5], ["O", "3e", 0.5, 0, 0], ["O", "6i", 0.1433, 0.8567, 0.6482]], "relaxed_in": "r²SCAN", "starting_structure": "a guess, made by putting other elements into another crystal's structure, and relaxing or resizing it with learned potentials"}, "values": {"r²SCAN_gap_without_the_coupling_eV": 2.41, "r²SCAN_gap_with_the_coupling_eV": 2.34, "valence_top_at": "near k = (0.01, 0.28, 0.33)", "conduction_bottom_at": "Γ", "valence_spin_splitting_meV": 0, "valence_spin_splitting_coefficient_α_eV_Å": 0, "conduction_spin_splitting_meV": 0, "conduction_spin_splitting_coefficient_α_eV_Å": 0}, "ground_state": {"method": "r²SCAN", "program": "dft", "energy_above_hull_meV_per_atom": 94, "magnetic_order": "none"}, "notes_on_the_results": {"notes": ["Without the coupling, neither edge is a threefold level that lies clear of the other bands, so no split-off energy is given."]}, "run_times": {"this_property": ["r²SCAN+SOC single point with band energies (15 atoms, 36 k-points, with a search for the band edges over many further k-points): 17 s on 16 vCPUs (AMD EPYC)."]}}